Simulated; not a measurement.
{"formula": "Co2Te3O8", "space_group": "C2/c", "property": "lattice thermal conductivity", "of": {"temperature_K": 600}, "method": {"name": "the phonons' Boltzmann equation with three-phonon, four-phonon and isotope scattering but none by spins, and wave-like tunnelling between branches, on forces from r²SCAN+U", "program": "The DFT code, phono3py 4.13 and FourPhonon 1.3, with our own scripts for the force constants", "known_error": "In our test of r²SCAN near 300 K on 7 crystals with such strongly damped phonons, it was typically a factor of 1.4 from the measured value, and mostly too low. None of those was a metal or a magnet, or held hydrogen."}, "notes": ["The crystal is taken as perfectly ordered, and any mixing of its elements on one kind of site, as in a solid solution, would usually lower the conductivity, and greatly if their masses differ widely.", "The conductivity is a mean over directions, for the perfect lattice as it is at 0 K, whether or not that survives to this temperature.", "The force constants were fitted to the forces in 36 randomly displaced supercells, with Born charges found by perturbation theory with PBEsol+U, on the crystal as relaxed in that, with a U of 3.32 eV on Co.", "The forces are those of the antiferromagnetic state that was calculated, at 0 K. Heat that the spins carry is left out, and so is their scattering of phonons. That scattering would lower the lattice's part, above all where the spins are disordered. In our test at 300 K, MnF₂, MnO and MnTe, and NiO and Fe₂O₃ with a U, came out at 0.7 to 1.4 times their measured conductivities, but Cr₂O₃ at 3.4 times.", "The strongest bonds set the cubic forces' share, which says little of a loosely held atom.", "The carriers' medians are weighted by the heat that each mode carries, and that of the free path needn't be the product of the other two. These medians follow whichever modes still carry the heat, so more scattering can raise them.", "Branches are counted from the lowest at each wavevector.", "The phonons' mesh has 270 wavevectors, and a listed mode's share of the heat is that of all its equivalent wavevectors together. The modes nearest Γ also stand for the longer waves that the mesh misses, so their shares, and those of the lowest frequencies, depend on the mesh. The four-phonon rates are sampled at random, so the lifetime and share of a mode that is scattered mostly that way can be far off.", "Tunnelling between branches is in the conductivity, and is left out of the shares of the heat and of the medians.", "An element's sites are numbered in the order in which the structure lists them.", "The heat capacity and the diffusivity too are the vibrations' alone.", "Wavevectors q are in the reciprocal axes of the conventional cell.", "The values leave out spin–orbit coupling.", "The remaining notes are on the crystal's structure and ground state.", "In our tests on oxides, the gap in r²SCAN with a U missed measured ones by 0.5 eV on average, and was about as often too wide as too narrow.", "r²SCAN+U can choose the wrong magnetic order, or give one to a crystal that really has none."], "caution": "Some of these results are doubtful; see the notes after them.", "structure": {"cell": {"a": 12.778, "b": 5.213, "c": 11.626, "beta": 98.92}, "sites": [["Co", "8f", 0.2288, 0.2006, 0.3514], ["Te", "4e", 0, 0.8488, 0.25], ["Te", "8f", 0.1359, 0.1945, 0.0552], ["O", "8f", 0.0793, 0.0737, 0.3559], ["O", "8f", 0.1138, 0.1198, 0.6393], ["O", "8f", 0.1976, 0.3694, 0.1909], ["O", "8f", 0.239, 0.4898, 0.9713]], "relaxed_in": "r²SCAN+U (U = 2.3 eV on Co)", "starting_structure": "a calculated one from the Materials Project"}, "values": {"conductivity_W_per_m_K": 1.6, "conductivity_by_axis_W_per_m_K": {"a": 1.6, "b": 1.4, "c": 1.7}, "principal_conductivities_W_per_m_K": [1.3, 1.4, 1.9], "isotopically_pure_conductivity_W_per_m_K": 1.6, "conductivity_in_100_nm_grains_W_per_m_K": 1.4, "conductivity_by_axis_within_one_100_nm_grain_W_per_m_K": {"a": 1.5, "b": 1.2, "c": 1.6}, "frequency_below_which_heat_is_carried_in_100_nm_grains_cm-1": {"50%": 48, "90%": 325}, "percent_of_heat_by_the_lowest_three_branches_in_100_nm_grains": 59, "lattice_thermal_diffusivity_mm2_per_s": 0.59, "isochoric_heat_capacity_MJ_per_m3_K": 2.62, "heat_carriers": {"median_free_path_nm": 10, "median_speed_km_per_s": 2.1, "median_lifetime_ps": 4.3, "percent_of_heat_capacity_that_carries_half_the_heat": 0.75}, "frequency_below_which_heat_is_carried_cm-1": {"50%": 44, "90%": 250}, "percent_of_heat_by_frequency_cm-1": {"0 to 100": 80, "100 to 200": 7, "200 to 300": 4, "300 to 400": 2, "400 to 500": 1, "500 to 600": 3, "over 600": 3}, "percent_of_heat_by_branch": {"1": 20, "2": 22, "3": 22, "4": 4, "5": 6, "6": 2, "7 to 78": 22}, "modes_that_carry_the_most_heat": [{"branch": 3, "at": "q = (0, 1/9, 0)", "equivalent_wavevectors": 2, "frequency_cm-1": 31, "speed_km_per_s": 4.0, "lifetime_ps": 19, "percent_of_heat": 4.3}, {"branch": 1, "at": "q = (0, 1/9, 1/5)", "equivalent_wavevectors": 4, "frequency_cm-1": 20, "speed_km_per_s": 2.4, "lifetime_ps": 20, "percent_of_heat": 2.6}, {"branch": 2, "at": "q = (0, 0, 1/5)", "equivalent_wavevectors": 2, "frequency_cm-1": 16, "speed_km_per_s": 2.6, "lifetime_ps": 32, "percent_of_heat": 2.4}, {"branch": 3, "at": "q = (0, 1/9, 1/5)", "equivalent_wavevectors": 4, "frequency_cm-1": 36, "speed_km_per_s": 3.6, "lifetime_ps": 7.4, "percent_of_heat": 2.3}, {"branch": 3, "at": "q = (1/3, 0, 0)", "equivalent_wavevectors": 2, "frequency_cm-1": 34, "speed_km_per_s": 3.8, "lifetime_ps": 7.7, "percent_of_heat": 2.1}, {"branch": 1, "at": "q = (0, 1/9, 0)", "equivalent_wavevectors": 2, "frequency_cm-1": 12, "speed_km_per_s": 1.9, "lifetime_ps": 41, "percent_of_heat": 2.0}, {"branch": 2, "at": "q = (0, 1/9, 1/5)", "equivalent_wavevectors": 4, "frequency_cm-1": 24, "speed_km_per_s": 2.6, "lifetime_ps": 12, "percent_of_heat": 1.9}, {"branch": 2, "at": "q = (1/3, 0, 0)", "equivalent_wavevectors": 2, "frequency_cm-1": 23, "speed_km_per_s": 2.9, "lifetime_ps": 12, "percent_of_heat": 1.8}], "heat_capacity_weighted_anharmonic_linewidth_percent_of_frequency": 6.2, "cubic_forces_at_classical_thermal_displacements_percent_of_harmonic": 21, "four_phonon_percent_of_heat_carrying_phonons_scattering": 17, "tunnelling_percent_of_conductivity": 36}, "ground_state": {"method": "r²SCAN+U", "program": "dft", "energy_above_hull_meV_per_atom": 0, "magnetic_order": "antiferromagnetic"}, "notes_on_the_results": {"notes": ["The direction of the lowest principal value lies 37° from the normal to b and c.", "The conductivity would be 14% higher without four-phonon scattering, and unchanged in the relaxation-time approximation.", "Our own correction for the longest sound waves, which phono3py's mesh samples poorly, gives 9% of the conductivity.", "The grains' walls are taken to scatter every phonon. The conductivity in grains includes 0.56 W/(m K) of tunnelling, which was calculated again with the walls' scattering added to the modes' widths. The values by axis within one grain include tunnelling.", "Tunnelling isn't calculated again for the mean values without four-phonon scattering and with one isotope of each element, but is held at 0.56 W/(m K).", "By the fitted force constants, the lowest optical mode at Γ is 55 cm⁻¹, moving the atoms mostly along b, with 62% of its kinetic energy on Te (32% on Te1 and 31% on Te2), 21% on O and 17% on Co; and the lowest mode of the waves that double the cell, at q = (0, 0, 1/2), is 27 cm⁻¹, moving the atoms mostly along b, with 61% of its kinetic energy on Te (39% on Te2 and 22% on Te1), 21% on O and 18% on Co. Under 40 cm⁻¹ the fit can be off by tens of cm⁻¹, and can hide a weak instability. A mode can be low because its atoms are heavy, so these shares needn't show which atom is held most loosely.", "At 600 K its phonons are strongly damped. Heat then also shifts their frequencies, which is left out, and can change the value by a third or more.", "A separate calculation of its harmonic spectrum, by frozen waves, found no imaginary mode at its own wavevectors."]}, "run_times": {"this_property": ["Drawing of randomly displaced supercells: 3 s on 4 vCPUs (AMD EPYC).", "r²SCAN+U single point, 40 runs (spin-polarised): from 47 s (156 atoms, 1 k-point) to 8.4 min (260 atoms, 3 k-points) on 16 vCPUs, summing to 2.3 h.", "PBEsol+U single point, 3 runs (52 atoms, spin-polarised): from 17 s (12 k-points) to 51 s (60 k-points) on 16 vCPUs (AMD EPYC), summing to 85 s.", "PBEsol+U search for the lowest filling of the orbitals (52 atoms, 4 k-points, spin-polarised, light settings): 2.8 min on 16 vCPUs (AMD EPYC).", "PBEsol+U relaxation (52 atoms, 12 k-points, spin-polarised, 9 steps): 60 s on 16 vCPUs (AMD EPYC).", "PBEsol+U single point with band energies, 3 runs (52 atoms, 60 k-points, spin-polarised): from 83 s (bands at 30 k-points) to 1.9 min (bands at 62 k-points) on 16 vCPUs (AMD EPYC), summing to 4.7 min.", "PBEsol+U DFPT permittivity and Born charges with their ground state (52 atoms, 24 k-points, 64-point k-mesh for the field's response in a reduced basis, spin-polarised): 17 min on 32 vCPUs (AMD EPYC).", "phono3py and FourPhonon, phonon Boltzmann transport with three-phonon scattering and randomly sampled four-phonon processes, after a fit of force constants to given forces (26 atoms, 270 three-phonon q-points): 15 min on 16 vCPUs (AMD EPYC).", "Together these used 52 vCPU-hours."]}}